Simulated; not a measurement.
{"material": "Hf0.5Zr0.5O2 with Y on 12.5% of the cation sites and compensating vacancies on 3.12% of the O sites, as a (111) film at -2% biaxial strain", "series": ["Hf0.5Zr0.5O2 with 2n Y on cation sites and n anion vacancies, in a cell of 32 formula units, as a (111) film at -2% strain: the number n changes", "Hf0.5Zr0.5O2 with 4 X on cation sites and 2 anion vacancies, in a cell of 32 formula units, as a (111) film at -2% strain: the element X changes", "Hf0.5Zr0.5O2 with 4 Y on cation sites and 2 anion vacancies, in a cell of 32 formula units, as a (111) film: the strain changes", "Fluorite oxides with 4 Y on cation sites and 2 anion vacancies, in a cell of 32 formula units, as a (111) film at -2% strain: the host changes"], "method": "Plane-wave PAW DFT in our DFT code, with static nuclei, in a neutral periodic cell of 32 formula units, Hf14Zr14Y4O62. Structures were searched with the learned potential PET-MAD, which also proposed the steps, and relaxed on r²SCAN+rVV10's forces at the k-point (¼, ¼, ¼). Values in r²SCAN, PBEsol and LDA are each relaxed again in that functional, on its own lattice, and HSE06's are single points on the r²SCAN+rVV10 structures. Energies, gaps and charges are taken on four k-points that include Γ, after a search for lower electronic states, which also tries spin in the main method, and in the others if the gap is narrow. A gap is between the last filled and the first empty level there, a defect's included. The smooth cutoff is centred at 570 eV, or 510 eV in HSE06. The film is a bulk cell with no surfaces, whose plane is held at this strain from the same composition's stress-free polar phase (positive is tensile). It can stretch and shear out of that plane. The polar phase's long axis is a, its polar and spacer layers alternate along b, and its polar axis is c. Space groups are those of the pure oxides. The starting state was tested for a plateau by relaxing its atoms further, towards 0.001 eV/Å, and then its cell if they moved, and any fall of over 0.5 meV per formula unit was kept. The reversed states and any minimum on a route weren't tested so. The cations are in one fixed quasi-random arrangement. Coordinations are Hoppe's effective ones, with their weighted bond lengths. The dopants' and vacancies' sites aren't searched again in the reversed state, so it can differ in energy. Uniform reversal is a climbing elastic band on which the rows of anions along c are held in step, as is the ions' net shift along a and b. The atoms are otherwise free. A barrier is its top over the starting state. That top wasn't tested for a second unstable direction, so a lower way may lie beside it. The polarisation is half the charge that a reversal moves along c, by Berry phases. Those phases, and the images' and the reversed state's energies, are at (¼, ¼, ¼). The steepest slope is the field along c at which the band's own path would run downhill throughout. Nothing is relaxed in a field, so it only estimates the intrinsic coercive field. Real films switch by nuclei and moving walls, at lower fields.", "known_errors": ["The checks against measurements give mean differences, for r²SCAN+rVV10 unless another method is named. Our marks were set beforehand. A value's is in brackets, and changes between compositions or stresses have to be within 50% of their size, with 80% going the right way.", "The polarisation by the tetragonal route, against spontaneous ones inferred from Y-doped HfO2 films: 12% off on 3 values (mark 20%). This met our marks.", "That polarisation, against √3 times the remanent one of (111) HfO2 films with Ce, Y or Zr: 2.1 times as large on 5 values (mark 20%); the changes are 46% off; 2 of 2 go the right way. This missed our marks. A remanent value counts only the part of a film that is polar and switches.", "The steepest slope of a uniform reversal's energy against its polarisation, on the route where it's least, against the coercive fields along c of (111) HfO2 films with Ce, Y or Zr: 7.7 times as large on 5 values (mark 50%). This missed our marks. Films switch by nuclei and moving walls.", "Barriers have no measured values. Other dopants weren't checked, nor the effects of vacancies or strain.", "VASP's r²SCAN+rVV10 differs by 4% on 22 barriers (of 74 meV per formula unit on average).", "In undoped crystals, on 24 barriers (of 106 meV per formula unit on average), the differences from the RPA are 5% for r²SCAN+rVV10, 7% for r²SCAN, 5% for PBEsol, 9% for LDA and 12% for HSE06.", "The free path is searched twice, the second time harder, and the lower sound one is kept. ", "Our DFT code warns that the Berry phases' mesh is coarse, but 2×2×4 k-points changed 15 polarisations by 0.3% at most.", "Another quasi-random arrangement of the dopants changed 48 uniform barriers by 11% on average, and 37 meV per formula unit at most."], "starting_state": {"r²SCAN+rVV10": {"a_b_c_A": [5.207, 5.054, 5.112], "angles_deg": [88.2, 88.4, 88.5], "volume_per_cation_site_A3": 33.59, "by_element": {"Y": {"coordination": 6.9, "bond_A": 2.279, "bader_charge_e": 2.24}, "Hf": {"coordination": 6.5, "bond_A": 2.112, "bader_charge_e": 2.72}, "Zr": {"coordination": 6.6, "bond_A": 2.134, "bader_charge_e": 2.68}, "O": {"coordination": 3.4, "bond_A": 2.135, "bader_charge_e": -1.36}}, "mean_anion_shifts_from_fluorite_A": {"tetragonal_along_a": 0.293, "polar_along_c": 0.232, "antipolar_along_c": 0.224}, "mean_stress_in_the_plane_GPa": -6.2}, "gap_eV": {"r²SCAN+rVV10": 4.24, "HSE06": 5.37}}, "uniform_reversal": {"by the tetragonal structure": {"motion": "The threefold oxygens go back through their fluorite sites, and the same layers end polar.", "no_band_to_a_reversed_state": "In r²SCAN+rVV10 the reversed state relaxed to a structure nearer to the tetragonal phase. It ended 0.24 Å rms from the pure tetragonal phase, with 0 atoms over 0.7 Å from its sites, and 14% of the way to the monoclinic phase.", "r²SCAN+rVV10": {"tetragonal_minimum": "a distorted one, in which only 62% of the Hf and Zr that could have eight bonds keep them", "anions'_mean_travel_against_the_cations_A": 0.246, "effective_charge_of_an_anion_over_that_travel_e": -2.0, "images": {"charge_switched_uC_per_cm2": [0.0, 5.2, 11.1, 18.4, 31.8, 41.3, 45.6], "energy_meV_per_formula_unit": [0.0, 8.5, 21.8, 27.9, 10.5, -15.1, -25.9], "largest_force_left_eV_per_A": 0.04}}, "top": {"r²SCAN+rVV10": {"a_b_c_A": [5.182, 5.067, 5.095], "angles_deg": [88.2, 88.8, 88.7], "volume_per_cation_site_A3": 33.42, "by_element": {"Y": {"coordination": 6.9, "bond_A": 2.272, "bader_charge_e": 2.24}, "Hf": {"coordination": 6.6, "bond_A": 2.123, "bader_charge_e": 2.73}, "Zr": {"coordination": 6.5, "bond_A": 2.138, "bader_charge_e": 2.69}, "O": {"coordination": 3.4, "bond_A": 2.143, "bader_charge_e": -1.37}}, "mean_anion_shifts_from_fluorite_A": {"tetragonal_along_a": 0.223, "polar_along_c": 0.119, "antipolar_along_c": 0.095}, "mean_stress_in_the_plane_GPa": -5.7}, "gap_eV": {"r²SCAN+rVV10": 4.36, "HSE06": 5.5}}}, "with the layers changing roles": {"motion": "The spacer layers turn polar as the polar ones turn into spacers. Halfway is the Pbcn structure, or the tetragonal one where the antipolar shift vanishes.", "no_band_to_a_reversed_state": "In r²SCAN+rVV10 the reversed state relaxed to a structure nearer to the tetragonal phase. It ended 0.24 Å rms from the pure tetragonal phase, with 0 atoms over 0.7 Å from its sites, and 14% of the way to the monoclinic phase."}, "across the cation planes": {"motion": "The threefold oxygens go on through a plane of cations, by the Pbcm structure. That moves charge the opposite way to the other two routes.", "no_band_to_a_reversed_state": "In r²SCAN+rVV10 the reversed state relaxed to a structure nearer to the tetragonal phase. It ended 0.22 Å rms from the pure tetragonal phase, with 0 atoms over 0.7 Å from its sites, and 18% of the way to the polar phase."}}, "run_times": ["tighter r²SCAN+rVV10 relaxations of the phases in our DFT code, 5 runs (94 atoms): 58 to 109 s each on 8 vCPUs (AMD EPYC, AMD EPYC 9755).", "one route's r²SCAN+rVV10 relaxations and elastic bands in our DFT code, with starts and steps from PET-MAD, 3 runs (94 atoms): 392 to 885 s each on 8 vCPUs (AMD EPYC 9755).", "r²SCAN+rVV10 single points in our DFT code, with a search for lower electronic states and Bader charges (94 atoms): 1,171 s on 8 vCPUs (AMD EPYC 9755).", "the phases, bands and saddle relaxed again in r²SCAN, in our DFT code, with steps from PET-MAD (94 atoms): 287 s on 8 vCPUs (AMD EPYC 9755).", "tighter r²SCAN relaxations of the phases in our DFT code (94 atoms): 311 s on 8 vCPUs (AMD EPYC 9755).", "r²SCAN single points in our DFT code, with a search for lower electronic states (94 atoms): 417 s on 8 vCPUs (AMD EPYC 9755).", "the phases, bands and saddle relaxed again in PBEsol, in our DFT code, with steps from PET-MAD (94 atoms): 209 s on 8 vCPUs (AMD EPYC 9755).", "tighter PBEsol relaxations of the phases in our DFT code (94 atoms): 206 s on 8 vCPUs (AMD EPYC 9755).", "PBEsol single points in our DFT code, with a search for lower electronic states (94 atoms): 91 s on 8 vCPUs (AMD EPYC 9755).", "the phases, bands and saddle relaxed again in LDA, in our DFT code, with steps from PET-MAD (94 atoms): 227 s on 8 vCPUs (AMD EPYC 9755).", "tighter LDA relaxations of the phases in our DFT code (94 atoms): 180 s on 8 vCPUs (AMD EPYC 9755).", "LDA single points in our DFT code, with a search for lower electronic states (94 atoms): 82 s on 8 vCPUs (AMD EPYC 9755).", "HSE06 single points in our DFT code, with a search for lower electronic states (94 atoms): 43 s on one H100.", "r²SCAN+rVV10 single points in our DFT code, with a search for lower electronic states and Berry phases (94 atoms): 368 s on 8 vCPUs (AMD EPYC 9755)."]}